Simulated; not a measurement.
{"material": "WN on ZnTe(110)", "family": "metallic compounds on III–V and II–VI semiconductors", "design": {"semiconductor": "ZnTe", "face": "(110)", "contact": "WN"}, "name": "WN on ZnTe(110)", "semiconductor": "ZnTe", "semiconductor_face": "(110)", "contact": "WN", "contact_structure": "WC type", "contact_space_group": "P-6m2", "spin": "none, so any magnetic order is left out", "terminating_element": null, "segregated_element": null, "method": "Periodic cells of alternating semiconductor and contact, each with two interfaces and its own orientation of the contact, which takes the strain. The learned potential PET-MAD chose each cell's endings and arrangement. Our DFT code then relaxed all but the semiconductor's middle in r²SCAN (PAW, 480 eV). A barrier joins r²SCAN's Fermi level to the bulk's HSE06 band edges through the electrostatic potential in that middle, with spin–orbit coupling in the valence edge. It and the interface energy are means of the cell's two interfaces. The interface energy is against the bulk semiconductor and the strained contact, whose strain energy is the learned potential's, at the chemical potentials given, which are in the middle of any range that is left free, and against the pure element for any added atoms. That with no reservoir has each cell at the potentials that favour it least, of those that the two crystals allow. A relaxation has settled once its forces are under 0.12 eV/Å and the next step promises under 0.03 eV, or once they are under 0.35 eV/Å and two steps have gained under 0.03 eV.", "check_against_measurements": {"summary": "This method failed its comparison with measurements on such contacts. Against 47 published barriers of cleanly laid contacts on III–V crystals, nearly all pure metals and two on an antimony-covered face, it was 0.30 eV off (root mean square), and 0.19 eV too low on average. The difference between two contacts on one crystal was 0.22 eV off, which is worse than the 0.17 eV of predicting none, though the difference between two semiconductors under one metal did beat that. These compounds, the ordered alloys and interface energies are unchecked. So these values are this method's, and aren't known to be a real contact's.", "properties": {}}, "notes": ["every interface is clean and at 0 K; the search lets the outer 3 to 4 Å of each crystal mix, which for a reactive metal can take up most or all of the contact, as that may be only 11 Å thick", "the search is short and can miss the lowest arrangement, and the barriers have no image lowering or band bending", "the k-mesh is shifted to leave out the zone's centre, so states at a band's very edge aren't sampled; a negative barrier means that the Fermi level lies in the band, and its size is rough", "VASP supplied the band edges' small steps from the k-mesh to the true extrema, and the spin–orbit shift", "the comparison with measurements above has no II–VI crystal; in a separate one, electron barriers on ZnS, ZnTe and CdTe were nearly 0.4 eV too low"], "caution": "Some of these results are doubtful; see the notes after them.", "electron_barrier_eV": 0.97, "hole_barrier_eV": 0.99, "hse06_band_gap_eV": 1.96, "interface_energy_J_per_m2": -0.62, "interface_energy_with_no_reservoir_J_per_m2": -0.16, "values_are": "means over the cells", "cells_without_a_result": 0, "barrier_standard_error_eV": 0.13, "barrier_standard_error_is": "from the difference between a cell's two interfaces", "chemical_potentials_against_the_elements_eV": {"Zn": -0.57, "Te": -0.57, "W": -0.16, "N": -0.16}, "cells": [{"contact_face": "(0001)", "contact_strains_percent": [4.5, -2.0], "area_angstrom2": 79.3, "formula": "N55Te34W44Zn38", "electron_barrier_eV": 1.06, "hole_barrier_eV": 0.9, "interface_energy_J_per_m2": -0.66, "k_mesh": [4, 4, 1], "largest_force_eV_per_angstrom": 0.106, "relaxation_settled": true, "thickest_mixed_layer_angstrom": 0.0, "contact_atoms": 99, "contact_atoms_over_3.6_angstrom_from_the_semiconductors": 61, "structure_from_the_learned_potential": {"lattice_angstrom": [[4.324, 6.115, 0.0], [-8.647, 6.115, 0.0], [-1.408, 3.627, 38.201]], "species": ["N", "N", "N", "N", "N", "N", "N", "N", "N", "N", "N", "W", "W", "W", "W", "W", "W", "W", "W", "W", "W", "W", "N", "N", "N", "N", "N", "N", "N", "N", "N", "N", "N", "Zn", "Zn", "Zn", "Zn", "Te", "Te", "Zn", "Te", "Te", "Te", "Zn", "Zn", "Te", "Zn", "Zn", "Te", "Zn", "Te", "Te", "Te", "Te", "Zn", "Zn", "Zn", "Te", "Te", "Te", "Zn", "Zn", "Zn", "Te", "Te", "Te", "Zn", "Zn", "Zn", "Te", "Te", "Te", "Zn", "Zn", "Zn", "Te", "Te", "Te", "Zn", "Zn", "Zn", "Te", "Te", "Te", "Zn", "Zn", "Zn", "Te", "Zn", "Te", "Zn", "Zn", "Te", "Zn", "Zn", "Te", "Te", "Te", "Zn", "Te", "Te", "Zn", "Zn", "Zn", "Zn", "N", "N", "N", "N", "N", "N", "N", "N", "N", "N", "N", "W", "W", "W", "W", "W", "W", "W", "W", "W", "W", "W", "N", "N", "N", "N", "N", "N", "N", "N", "N", "N", "N", "W", "W", "W", "W", "W", "W", "W", "W", "W", "W", "W", "N", "N", "N", "N", "N", "N", "N", "N", "N", "N", "N", "W", "W", "W", "W", "W", "W", "W", "W", "W", "W", "W"], "cartesian_positions_angstrom": [[-4.551, 9.14, -16.31], [-1.01, 2.466, -16.303], [3.718, 5.82, -16.306], [-6.497, 4.69, -16.279], [-1.397, 5.25, -16.281], [-3.751, 3.587, -16.28], [-4.143, 6.358, -16.268], [1.363, 4.149, -16.285], [0.959, 6.917, -16.279], [-6.897, 7.489, -16.263], [-1.795, 8.045, -16.24], [-3.896, 10.623, -14.889], [-0.748, 6.733, -14.83], [-0.36, 3.945, -14.839], [-2.736, 2.286, -14.832], [-5.863, 6.169, -14.82], [-3.53, 7.857, -14.812], [2.013, 5.626, -14.819], [0.026, 1.184, -14.817], [-3.097, 5.053, -14.791], [-6.243, 8.997, -14.79], [-1.145, 9.53, -14.741], [-4.562, 9.166, -13.641], [-1.044, 2.452, -13.643], [-3.771, 3.555, -13.624], [-4.191, 6.336, -13.611], [-1.378, 5.236, -13.618], [3.705, 5.795, -13.622], [1.307, 4.161, -13.608], [-6.577, 4.704, -13.597], [-6.908, 7.49, -13.587], [-1.847, 8.001, -13.561], [0.94, 6.886, -13.568], [0.189, 5.36, -12.232], [-3.831, 11.085, -12.153], [-2.318, 2.133, -12.012], [-4.219, 6.37, -11.646], [-1.855, 7.563, -11.498], [-6.715, 7.298, -11.503], [-2.194, 2.925, -9.825], [-0.029, 4.578, -9.757], [-4.417, 10.577, -9.698], [-4.253, 4.635, -9.683], [2.044, 3.052, -9.637], [-2.116, 9.346, -9.595], [-2.156, 1.545, -7.575], [0.032, 6.127, -7.568], [4.286, 6.114, -7.565], [-2.131, 7.652, -7.561], [-4.291, 6.124, -7.535], [-6.503, 7.59, -7.543], [-4.324, 4.586, -5.405], [-4.324, 10.701, -5.405], [0.0, 4.586, -5.405], [-2.162, 9.172, -5.405], [2.162, 3.057, -5.405], [-2.162, 3.057, -5.405], [-2.162, 7.643, -3.243], [-6.486, 7.643, -3.243], [-2.162, 1.529, -3.243], [-4.324, 6.115, -3.243], [0.0, 0.0, -3.243], [0.0, 6.115, -3.243], [-4.324, 4.586, -1.081], [-4.324, 10.701, -1.081], [0.0, 4.586, -1.081], [-2.162, 9.172, -1.081], [2.162, 3.057, -1.081], [-2.162, 3.057, -1.081], [-2.162, 7.643, 1.081], [-6.486, 7.643, 1.081], [-2.162, 1.529, 1.081], [-4.324, 6.115, 1.081], [0.0, 0.0, 1.081], [0.0, 6.115, 1.081], [-4.324, 4.586, 3.243], [-4.324, 10.701, 3.243], [0.0, 4.586, 3.243], [-2.162, 9.172, 3.243], [2.162, 3.057, 3.243], [-2.162, 3.057, 3.243], [-2.162, 7.643, 5.405], [-6.486, 7.643, 5.405], [-2.162, 1.529, 5.405], [-4.324, 6.115, 5.405], [0.0, 0.0, 5.405], [0.0, 6.115, 5.405], [-4.342, 4.529, 7.539], [-2.13, 3.065, 7.536], [0.03, 4.59, 7.557], [-2.201, 9.166, 7.569], [-6.454, 9.182, 7.57], [-4.318, 10.715, 7.579], [0.049, 6.281, 9.593], [-4.442, 6.111, 9.628], [-2.088, 1.573, 9.681], [-2.25, 7.512, 9.694], [-6.516, 7.632, 9.756], [-4.35, 12.093, 9.831], [-4.547, 4.249, 11.498], [0.305, 4.506, 11.501], [-2.054, 3.303, 11.648], [-4.49, 11.29, 12.014], [-1.672, 8.073, 12.141], [-6.316, 8.425, 12.232], [-5.559, 9.956, 13.568], [0.306, 4.954, 13.566], [-4.758, 4.444, 13.586], [-0.102, 7.772, 13.596], [-5.191, 7.228, 13.609], [-2.795, 8.865, 13.617], [0.77, 2.19, 13.624], [-2.041, 3.288, 13.612], [2.7, 6.623, 13.628], [-7.543, 5.521, 13.646], [-2.415, 6.114, 13.639], [1.003, 6.484, 14.748], [-4.093, 5.95, 14.789], [-0.949, 2.006, 14.795], [-2.149, 10.366, 14.816], [-4.487, 8.694, 14.82], [-1.381, 4.809, 14.812], [-3.714, 3.123, 14.819], [3.738, 5.355, 14.837], [-6.858, 7.013, 14.848], [1.401, 3.687, 14.838], [-1.748, 7.576, 14.882], [0.35, 5.002, 16.244], [-4.753, 4.442, 16.259], [-5.544, 9.986, 16.282], [-5.142, 7.22, 16.286], [-2.0, 3.313, 16.267], [2.715, 6.656, 16.282], [0.749, 2.205, 16.288], [-0.028, 7.76, 16.278], [-2.787, 8.889, 16.3], [-7.512, 5.538, 16.308], [-2.406, 6.094, 16.302], [1.04, 6.482, 17.658], [-3.684, 3.163, 17.665], [-2.096, 10.385, 17.685], [3.781, 5.379, 17.696], [-1.312, 4.82, 17.667], [-4.083, 5.93, 17.669], [-6.823, 7.047, 17.704], [-0.931, 2.044, 17.664], [-1.711, 7.605, 17.693], [-4.467, 8.718, 17.691], [1.417, 3.719, 17.679], [0.362, 4.992, 19.094], [-0.03, 7.773, 19.092], [-2.782, 8.888, 19.107], [-5.543, 9.999, 19.111], [-1.998, 3.329, 19.084], [-4.752, 4.436, 19.098], [-7.503, 5.55, 19.118], [2.719, 6.662, 19.092], [-2.39, 6.104, 19.097], [-5.144, 7.218, 19.105], [0.756, 2.218, 19.109], [1.016, 6.486, 20.518], [-3.693, 3.157, 20.513], [-2.129, 10.392, 20.531], [3.786, 5.376, 20.538], [-1.317, 4.828, 20.514], [-4.09, 5.936, 20.507], [-6.83, 7.04, 20.556], [-0.933, 2.048, 20.498], [-1.719, 7.604, 20.523], [-4.482, 8.716, 20.531], [1.415, 3.719, 20.537]]}, "structure_relaxed_in_r2scan": {"lattice_angstrom": [[4.324, 6.115, 0.0], [-8.647, 6.115, 0.0], [-1.384, 3.645, 38.161]], "species": ["N", "N", "N", "N", "N", "N", "N", "N", "N", "N", "N", "W", "W", "W", "W", "W", "W", "W", "W", "W", "W", "W", "N", "N", "N", "N", "N", "N", "N", "N", "N", "N", "N", "Zn", "Zn", "Zn", "Zn", "Te", "Te", "Zn", "Te", "Te", "Te", "Zn", "Zn", "Te", "Zn", "Zn", "Te", "Zn", "Te", "Te", "Te", "Te", "Zn", "Zn", "Zn", "Te", "Te", "Te", "Zn", "Zn", "Zn", "Te", "Te", "Te", "Zn", "Zn", "Zn", "Te", "Te", "Te", "Zn", "Zn", "Zn", "Te", "Te", "Te", "Zn", "Zn", "Zn", "Te", "Te", "Te", "Zn", "Zn", "Zn", "Te", "Zn", "Te", "Zn", "Zn", "Te", "Zn", "Zn", "Te", "Te", "Te", "Zn", "Te", "Te", "Zn", "Zn", "Zn", "Zn", "N", "N", "N", "N", "N", "N", "N", "N", "N", "N", "N", "W", "W", "W", "W", "W", "W", "W", "W", "W", "W", "W", "N", "N", "N", "N", "N", "N", "N", "N", "N", "N", "N", "W", "W", "W", "W", "W", "W", "W", "W", "W", "W", "W", "N", "N", "N", "N", "N", "N", "N", "N", "N", "N", "N", "W", "W", "W", "W", "W", "W", "W", "W", "W", "W", "W"], "cartesian_positions_angstrom": [[-4.561, 9.13, -16.278], [-1.016, 2.459, -16.248], [3.709, 5.82, -16.27], [-6.485, 4.673, -16.211], [-1.418, 5.242, -16.239], [-3.763, 3.589, -16.226], [-4.15, 6.339, -16.205], [1.347, 4.136, -16.25], [0.97, 6.905, -16.233], [-6.904, 7.489, -16.169], [-1.8, 8.047, -16.187], [-3.892, 10.615, -14.893], [-0.741, 6.733, -14.827], [-0.37, 3.938, -14.836], [-2.717, 2.28, -14.844], [-5.851, 6.159, -14.798], [-3.526, 7.847, -14.803], [2.017, 5.617, -14.811], [0.023, 1.183, -14.804], [-3.097, 5.05, -14.762], [-6.246, 8.991, -14.761], [-1.138, 9.526, -14.721], [-4.56, 9.16, -13.634], [-1.044, 2.453, -13.635], [-3.754, 3.546, -13.596], [-4.177, 6.34, -13.593], [-1.374, 5.235, -13.61], [3.717, 5.788, -13.625], [1.3, 4.168, -13.596], [-6.581, 4.69, -13.587], [-6.903, 7.492, -13.558], [-1.837, 8.002, -13.546], [0.952, 6.877, -13.569], [0.158, 5.327, -12.196], [-3.826, 11.064, -12.15], [-2.434, 2.118, -12.104], [-4.23, 6.408, -11.624], [-1.861, 7.584, -11.488], [-6.747, 7.29, -11.488], [-2.21, 2.821, -9.903], [-0.057, 4.554, -9.728], [-4.42, 10.592, -9.68], [-4.226, 4.65, -9.663], [2.038, 3.075, -9.62], [-2.102, 9.401, -9.594], [-2.159, 1.551, -7.57], [0.037, 6.13, -7.577], [4.282, 6.13, -7.558], [-2.121, 7.667, -7.571], [-4.277, 6.132, -7.541], [-6.495, 7.59, -7.542], [-4.324, 4.586, -5.405], [-4.324, 10.701, -5.405], [0.0, 4.586, -5.405], [-2.162, 9.172, -5.405], [2.162, 3.057, -5.405], [-2.162, 3.057, -5.405], [-2.162, 7.643, -3.243], [-6.486, 7.643, -3.243], [-2.162, 1.529, -3.243], [-4.324, 6.115, -3.243], [0.0, 0.0, -3.243], [0.0, 6.115, -3.243], [-4.324, 4.586, -1.081], [-4.324, 10.701, -1.081], [0.0, 4.586, -1.081], [-2.162, 9.172, -1.081], [2.162, 3.057, -1.081], [-2.162, 3.057, -1.081], [-2.162, 7.643, 1.081], [-6.486, 7.643, 1.081], [-2.162, 1.529, 1.081], [-4.324, 6.115, 1.081], [0.0, 0.0, 1.081], [0.0, 6.115, 1.081], [-4.324, 4.586, 3.243], [-4.324, 10.701, 3.243], [0.0, 4.586, 3.243], [-2.162, 9.172, 3.243], [2.162, 3.057, 3.243], [-2.162, 3.057, 3.243], [-2.162, 7.643, 5.405], [-6.486, 7.643, 5.405], [-2.162, 1.529, 5.405], [-4.324, 6.115, 5.405], [0.0, 0.0, 5.405], [0.0, 6.115, 5.405], [-4.334, 4.532, 7.541], [-2.115, 3.074, 7.541], [0.039, 4.612, 7.572], [-2.206, 9.189, 7.556], [-6.451, 9.19, 7.573], [-4.323, 10.725, 7.572], [0.058, 6.347, 9.593], [-4.449, 6.138, 9.611], [-2.064, 1.594, 9.665], [-2.261, 7.538, 9.678], [-6.547, 7.611, 9.722], [-4.374, 11.992, 9.91], [-4.588, 4.242, 11.484], [0.299, 4.53, 11.487], [-2.074, 3.356, 11.622], [-4.603, 11.286, 12.112], [-1.66, 8.03, 12.142], [-6.343, 8.372, 12.193], [-5.542, 9.952, 13.579], [0.326, 4.956, 13.542], [-4.748, 4.443, 13.559], [-0.097, 7.76, 13.592], [-5.191, 7.236, 13.585], [-2.77, 8.855, 13.616], [0.783, 2.188, 13.607], [-2.023, 3.291, 13.592], [2.727, 6.609, 13.604], [-7.538, 5.519, 13.645], [-2.401, 6.114, 13.635], [1.02, 6.478, 14.732], [-4.092, 5.943, 14.758], [-0.94, 2.002, 14.759], [-2.143, 10.361, 14.801], [-4.47, 8.684, 14.805], [-1.363, 4.801, 14.795], [-3.695, 3.118, 14.799], [3.76, 5.348, 14.856], [-6.851, 7.008, 14.84], [1.41, 3.685, 14.824], [-1.736, 7.569, 14.885], [0.358, 5.0, 16.168], [-4.742, 4.439, 16.19], [-5.531, 9.969, 16.271], [-5.136, 7.207, 16.185], [-1.986, 3.298, 16.194], [2.719, 6.653, 16.227], [0.737, 2.199, 16.244], [-0.014, 7.748, 16.23], [-2.777, 8.88, 16.251], [-7.504, 5.528, 16.268], [-2.408, 6.089, 16.29], [1.051, 6.47, 17.642], [-3.766, 3.156, 17.654], [-2.089, 10.382, 17.654], [3.723, 5.354, 17.699], [-1.306, 4.813, 17.639], [-4.121, 5.896, 17.649], [-6.879, 7.044, 17.685], [-0.937, 2.04, 17.648], [-1.774, 7.601, 17.702], [-4.457, 8.716, 17.674], [1.342, 3.696, 17.656], [0.334, 4.988, 19.012], [-0.036, 7.756, 19.074], [-2.816, 8.905, 19.071], [-5.603, 9.998, 19.15], [-2.045, 3.336, 19.001], [-4.794, 4.424, 19.101], [-7.522, 5.548, 19.077], [2.69, 6.67, 19.054], [-2.408, 6.095, 19.134], [-5.161, 7.213, 18.974], [0.755, 2.19, 19.109], [0.96, 6.444, 20.516], [-3.66, 3.151, 20.484], [-2.212, 10.395, 20.507], [3.813, 5.39, 20.506], [-1.28, 4.798, 20.475], [-4.167, 5.948, 20.47], [-6.783, 7.015, 20.537], [-1.009, 2.073, 20.45], [-1.731, 7.635, 20.488], [-4.499, 8.684, 20.501], [1.332, 3.746, 20.5]]}}, {"contact_face": "(0001)", "contact_strains_percent": [4.5, -2.0], "area_angstrom2": 79.3, "formula": "N55Te31W44Zn38", "electron_barrier_eV": 0.82, "hole_barrier_eV": 1.14, "interface_energy_J_per_m2": -0.6, "rough_electron_barriers_at_the_semiconductors_upper_and_lower_faces_from_the_field_in_its_middle_eV": [1.22, 0.42], "depth_of_the_deepest_atom_whose_bonding_differs_from_the_bulks_angstrom": 4.2, "k_mesh": [4, 4, 1], "largest_force_eV_per_angstrom": 0.101, "relaxation_settled": true, "thickest_mixed_layer_angstrom": 0.0, "contact_atoms": 99, "contact_atoms_over_3.6_angstrom_from_the_semiconductors": 61, "structure_from_the_learned_potential": {"lattice_angstrom": [[4.324, 6.115, 0.0], [-8.647, 6.115, 0.0], [2.587, -3.298, 38.002]], "species": ["N", "N", "N", "N", "N", "N", "N", "N", "N", "N", "N", "W", "W", "W", "W", "W", "W", "W", "W", "W", "W", "W", "N", "N", "N", "N", "N", "N", "N", "N", "N", "N", "N", "Zn", "Zn", "Zn", "Zn", "Te", "Zn", "Te", "Te", "Zn", "Te", "Zn", "Te", "Zn", "Te", "Zn", "Te", "Zn", "Te", "Te", "Te", "Zn", "Zn", "Zn", "Te", "Te", "Te", "Zn", "Zn", "Zn", "Te", "Te", "Te", "Zn", "Zn", "Zn", "Te", "Te", "Te", "Zn", "Zn", "Zn", "Te", "Te", "Te", "Zn", "Zn", "Zn", "Te", "Te", "Te", "Zn", "Zn", "Zn", "Zn", "Te", "Zn", "Te", "Zn", "Te", "Zn", "Te", "Zn", "Te", "Te", "Zn", "Zn", "Zn", "Zn", "Zn", "N", "N", "N", "N", "N", "N", "N", "N", "N", "N", "N", "W", "W", "W", "W", "W", "W", "W", "W", "W", "W", "W", "N", "N", "N", "N", "N", "N", "N", "N", "N", "N", "N", "W", "W", "W", "W", "W", "W", "W", "W", "W", "W", "W", "N", "N", "N", "N", "N", "N", "N", "N", "N", "N", "N", "W", "W", "W", "W", "W", "W", "W", "W", "W", "W", "W"], "cartesian_positions_angstrom": [[-7.556, 6.502, -16.339], [0.708, 8.149, -16.335], [2.651, 5.923, -16.324], [-4.812, 7.044, -16.32], [-5.599, 4.266, -16.319], [-2.836, 4.816, -16.309], [-4.019, 9.8, -16.31], [-0.867, 2.595, -16.305], [-2.047, 7.612, -16.315], [1.881, 3.14, -16.292], [-0.088, 5.369, -16.284], [-4.417, 11.488, -14.939], [-3.241, 6.492, -14.889], [-2.044, 1.469, -14.882], [-0.468, 7.056, -14.861], [-4.022, 3.706, -14.863], [-6.0, 5.94, -14.861], [-1.284, 4.269, -14.817], [1.498, 4.802, -14.812], [-2.455, 9.306, -14.818], [0.696, 2.047, -14.792], [-5.206, 8.71, -14.784], [0.722, 8.171, -13.672], [1.884, 3.184, -13.641], [-0.91, 2.62, -13.64], [-7.577, 6.476, -13.645], [-2.875, 4.862, -13.638], [-4.781, 7.008, -13.64], [-5.562, 4.315, -13.642], [-4.016, 9.891, -13.635], [-0.074, 5.42, -13.621], [-2.058, 7.649, -13.637], [2.709, 5.947, -13.632], [-4.397, 11.479, -12.305], [-4.371, 5.451, -12.28], [-2.242, 2.156, -12.111], [-0.274, 5.692, -11.757], [-2.216, 7.424, -11.548], [-2.291, 2.793, -9.882], [-4.276, 10.811, -9.808], [-4.309, 4.632, -9.778], [-2.095, 9.277, -9.702], [-0.039, 4.417, -9.595], [2.246, 3.336, -9.293], [-2.158, 7.664, -7.6], [-4.264, 6.087, -7.566], [2.125, 7.646, -7.57], [-0.009, 6.116, -7.53], [-6.444, 7.582, -7.542], [-0.041, 0.056, -7.519], [-4.324, 4.586, -5.405], [-4.324, 10.701, -5.405], [0.0, 4.586, -5.405], [-2.162, 9.172, -5.405], [-6.486, 9.172, -5.405], [-2.162, 3.057, -5.405], [-2.162, 7.643, -3.243], [-6.486, 7.643, -3.243], [-2.162, 1.529, -3.243], [-4.324, 6.115, -3.243], [-8.647, 6.115, -3.243], [0.0, 6.115, -3.243], [-4.324, 4.586, -1.081], [-4.324, 10.701, -1.081], [0.0, 4.586, -1.081], [-2.162, 9.172, -1.081], [-6.486, 9.172, -1.081], [-2.162, 3.057, -1.081], [-2.162, 7.643, 1.081], [-6.486, 7.643, 1.081], [-2.162, 1.529, 1.081], [-4.324, 6.115, 1.081], [-8.647, 6.115, 1.081], [0.0, 6.115, 1.081], [-4.324, 4.586, 3.243], [-4.324, 10.701, 3.243], [0.0, 4.586, 3.243], [-2.162, 9.172, 3.243], [-6.486, 9.172, 3.243], [-2.162, 3.057, 3.243], [-2.162, 7.643, 5.405], [-6.486, 7.643, 5.405], [-2.162, 1.529, 5.405], [-4.324, 6.115, 5.405], [-8.647, 6.115, 5.405], [0.0, 6.115, 5.405], [-2.331, 3.247, 7.429], [-4.258, 10.666, 7.491], [-6.416, 9.215, 7.507], [0.008, 4.534, 7.561], [-2.003, 9.21, 7.572], [-4.37, 4.792, 7.687], [-0.11, 6.519, 9.216], [-2.145, 1.571, 9.568], [-4.315, 12.138, 9.613], [-2.382, 7.55, 9.684], [-6.65, 7.788, 9.914], [-4.491, 11.117, 11.673], [-2.336, 2.335, 11.965], [-5.606, 6.544, 11.99], [-1.78, 8.292, 11.998], [0.954, 2.787, 12.016], [-4.213, 6.022, 13.329], [-6.908, 5.473, 13.347], [-0.226, 1.586, 13.344], [0.568, 4.275, 13.34], [-2.203, 3.737, 13.352], [-1.422, 6.606, 13.356], [1.353, 7.136, 13.358], [-6.14, 8.205, 13.384], [-0.654, 9.308, 13.384], [-3.352, 8.776, 13.396], [3.312, 4.875, 13.412], [-2.606, 5.432, 14.493], [0.147, 5.977, 14.498], [2.904, 6.549, 14.564], [-5.354, 4.862, 14.575], [-3.754, 10.421, 14.587], [-4.558, 7.656, 14.598], [2.124, 3.758, 14.606], [-0.642, 3.209, 14.604], [-7.327, 7.09, 14.613], [-3.409, 2.649, 14.616], [-1.816, 8.196, 14.667], [-4.161, 5.974, 16.012], [1.322, 7.075, 16.014], [-1.417, 6.499, 16.018], [0.551, 4.317, 16.026], [-6.916, 5.414, 16.041], [-2.218, 3.766, 16.038], [-0.254, 1.533, 16.04], [3.308, 4.868, 16.053], [-6.136, 8.201, 16.056], [-3.391, 8.759, 16.073], [-0.633, 9.318, 16.074], [-1.821, 8.151, 17.454], [-5.357, 4.85, 17.45], [0.141, 5.947, 17.421], [-3.389, 2.603, 17.448], [-2.613, 5.396, 17.427], [2.107, 3.732, 17.452], [2.886, 6.505, 17.438], [-0.648, 3.177, 17.44], [-4.574, 7.601, 17.46], [-3.789, 10.402, 17.455], [-7.33, 7.06, 17.459], [-3.392, 8.733, 18.875], [-6.929, 5.411, 18.87], [-1.426, 6.511, 18.861], [-0.642, 9.294, 18.866], [-4.176, 5.96, 18.872], [0.538, 4.291, 18.86], [1.323, 7.071, 18.857], [-2.211, 3.736, 18.866], [-6.144, 8.186, 18.878], [3.286, 4.851, 18.87], [-0.248, 1.519, 18.868], [-1.827, 8.154, 20.284], [-5.369, 4.843, 20.303], [0.137, 5.942, 20.283], [-3.403, 2.604, 20.286], [-2.621, 5.387, 20.296], [2.099, 3.71, 20.296], [2.883, 6.504, 20.281], [-0.647, 3.167, 20.288], [-4.59, 7.595, 20.31], [-3.789, 10.392, 20.28], [-7.327, 7.054, 20.306]]}, "structure_relaxed_in_r2scan": {"lattice_angstrom": [[4.324, 6.115, 0.0], [-8.647, 6.115, 0.0], [2.601, -3.332, 37.966]], "species": ["N", "N", "N", "N", "N", "N", "N", "N", "N", "N", "N", "W", "W", "W", "W", "W", "W", "W", "W", "W", "W", "W", "N", "N", "N", "N", "N", "N", "N", "N", "N", "N", "N", "Zn", "Zn", "Zn", "Zn", "Te", "Zn", "Te", "Te", "Zn", "Te", "Zn", "Te", "Zn", "Te", "Zn", "Te", "Zn", "Te", "Te", "Te", "Zn", "Zn", "Zn", "Te", "Te", "Te", "Zn", "Zn", "Zn", "Te", "Te", "Te", "Zn", "Zn", "Zn", "Te", "Te", "Te", "Zn", "Zn", "Zn", "Te", "Te", "Te", "Zn", "Zn", "Zn", "Te", "Te", "Te", "Zn", "Zn", "Zn", "Zn", "Te", "Zn", "Te", "Zn", "Te", "Zn", "Te", "Zn", "Te", "Te", "Zn", "Zn", "Zn", "Zn", "Zn", "N", "N", "N", "N", "N", "N", "N", "N", "N", "N", "N", "W", "W", "W", "W", "W", "W", "W", "W", "W", "W", "W", "N", "N", "N", "N", "N", "N", "N", "N", "N", "N", "N", "W", "W", "W", "W", "W", "W", "W", "W", "W", "W", "W", "N", "N", "N", "N", "N", "N", "N", "N", "N", "N", "N", "W", "W", "W", "W", "W", "W", "W", "W", "W", "W", "W"], "cartesian_positions_angstrom": [[-7.562, 6.529, -16.302], [0.694, 8.181, -16.283], [2.642, 5.936, -16.288], [-4.82, 7.08, -16.258], [-5.604, 4.283, -16.249], [-2.834, 4.832, -16.272], [-4.028, 9.804, -16.258], [-0.869, 2.62, -16.245], [-2.056, 7.653, -16.26], [1.873, 3.16, -16.239], [-0.091, 5.389, -16.235], [-4.429, 11.504, -14.936], [-3.245, 6.508, -14.876], [-2.059, 1.49, -14.892], [-0.48, 7.076, -14.846], [-4.023, 3.725, -14.848], [-6.007, 5.955, -14.848], [-1.282, 4.285, -14.79], [1.486, 4.818, -14.794], [-2.454, 9.326, -14.784], [0.692, 2.065, -14.78], [-5.208, 8.726, -14.772], [0.713, 8.19, -13.662], [1.873, 3.196, -13.634], [-0.908, 2.621, -13.624], [-7.587, 6.489, -13.639], [-2.875, 4.874, -13.628], [-4.792, 7.024, -13.622], [-5.564, 4.338, -13.615], [-4.028, 9.904, -13.614], [-0.08, 5.441, -13.609], [-2.063, 7.649, -13.614], [2.691, 5.965, -13.623], [-4.382, 11.502, -12.3], [-4.359, 5.472, -12.253], [-2.197, 2.011, -12.153], [-0.216, 5.765, -11.739], [-2.214, 7.402, -11.526], [-2.287, 2.627, -9.917], [-4.268, 10.808, -9.813], [-4.269, 4.564, -9.774], [-2.095, 9.284, -9.702], [-0.052, 4.387, -9.618], [2.251, 3.353, -9.299], [-2.153, 7.655, -7.598], [-4.252, 6.057, -7.606], [2.123, 7.622, -7.537], [-0.013, 6.084, -7.571], [-6.432, 7.585, -7.541], [-0.03, 0.053, -7.542], [-4.324, 4.586, -5.405], [-4.324, 10.701, -5.405], [0.0, 4.586, -5.405], [-2.162, 9.172, -5.405], [-6.486, 9.172, -5.405], [-2.162, 3.057, -5.405], [-2.162, 7.643, -3.243], [-6.486, 7.643, -3.243], [-2.162, 1.529, -3.243], [-4.324, 6.115, -3.243], [-8.647, 6.115, -3.243], [0.0, 6.115, -3.243], [-4.324, 4.586, -1.081], [-4.324, 10.701, -1.081], [0.0, 4.586, -1.081], [-2.162, 9.172, -1.081], [-6.486, 9.172, -1.081], [-2.162, 3.057, -1.081], [-2.162, 7.643, 1.081], [-6.486, 7.643, 1.081], [-2.162, 1.529, 1.081], [-4.324, 6.115, 1.081], [-8.647, 6.115, 1.081], [0.0, 6.115, 1.081], [-4.324, 4.586, 3.243], [-4.324, 10.701, 3.243], [0.0, 4.586, 3.243], [-2.162, 9.172, 3.243], [-6.486, 9.172, 3.243], [-2.162, 3.057, 3.243], [-2.162, 7.643, 5.405], [-6.486, 7.643, 5.405], [-2.162, 1.529, 5.405], [-4.324, 6.115, 5.405], [-8.647, 6.115, 5.405], [0.0, 6.115, 5.405], [-2.325, 3.214, 7.468], [-4.248, 10.665, 7.478], [-6.404, 9.212, 7.531], [0.004, 4.525, 7.53], [-2.002, 9.208, 7.58], [-4.358, 4.772, 7.673], [-0.095, 6.518, 9.186], [-2.123, 1.518, 9.566], [-4.272, 12.028, 9.689], [-2.351, 7.56, 9.673], [-6.662, 7.81, 9.93], [-4.334, 11.048, 11.769], [-2.358, 2.314, 11.957], [-5.591, 6.568, 11.984], [-1.795, 8.274, 12.018], [0.939, 2.799, 12.024], [-4.23, 6.02, 13.328], [-6.925, 5.469, 13.345], [-0.24, 1.585, 13.36], [0.553, 4.265, 13.354], [-2.217, 3.719, 13.362], [-1.438, 6.607, 13.345], [1.337, 7.136, 13.359], [-6.157, 8.201, 13.395], [-0.665, 9.3, 13.404], [-3.369, 8.773, 13.408], [3.293, 4.874, 13.42], [-2.617, 5.43, 14.468], [0.138, 5.974, 14.49], [2.894, 6.544, 14.563], [-5.365, 4.853, 14.578], [-3.773, 10.418, 14.594], [-4.57, 7.659, 14.605], [2.12, 3.751, 14.612], [-0.658, 3.2, 14.621], [-7.341, 7.088, 14.624], [-3.423, 2.637, 14.63], [-1.83, 8.19, 14.685], [-4.153, 5.965, 15.945], [1.31, 7.061, 15.979], [-1.425, 6.477, 15.962], [0.542, 4.328, 15.989], [-6.928, 5.415, 15.983], [-2.234, 3.77, 16.02], [-0.268, 1.528, 16.021], [3.301, 4.873, 16.023], [-6.145, 8.197, 16.055], [-3.402, 8.762, 16.066], [-0.646, 9.319, 16.064], [-1.832, 8.164, 17.472], [-5.382, 4.902, 17.447], [0.118, 5.975, 17.43], [-3.395, 2.6, 17.45], [-2.625, 5.42, 17.402], [2.088, 3.758, 17.451], [2.86, 6.532, 17.437], [-0.66, 3.204, 17.44], [-4.587, 7.605, 17.459], [-3.795, 10.442, 17.447], [-7.332, 7.059, 17.468], [-3.396, 8.751, 18.877], [-6.929, 5.44, 18.84], [-1.432, 6.526, 18.847], [-0.645, 9.333, 18.854], [-4.169, 5.966, 18.831], [0.524, 4.318, 18.849], [1.312, 7.084, 18.856], [-2.214, 3.748, 18.884], [-6.144, 8.214, 18.886], [3.282, 4.871, 18.86], [-0.246, 1.537, 18.851], [-1.817, 8.151, 20.258], [-5.384, 4.888, 20.29], [0.125, 5.962, 20.28], [-3.391, 2.592, 20.273], [-2.631, 5.404, 20.261], [2.089, 3.743, 20.275], [2.866, 6.521, 20.258], [-0.641, 3.188, 20.278], [-4.587, 7.584, 20.284], [-3.786, 10.413, 20.247], [-7.322, 7.056, 20.295]]}}, {"contact_face": "(0001)", "contact_strains_percent": [4.5, -2.0], "area_angstrom2": 79.3, "formula": "N55Te37W44Zn41", "electron_barrier_eV": 1.03, "hole_barrier_eV": 0.93, "interface_energy_J_per_m2": -0.6, "k_mesh": [4, 4, 1], "largest_force_eV_per_angstrom": 0.099, "relaxation_settled": true, "thickest_mixed_layer_angstrom": 0.0, "contact_atoms": 99, "contact_atoms_over_3.6_angstrom_from_the_semiconductors": 62, "structure_from_the_learned_potential": {"lattice_angstrom": [[4.324, 6.115, 0.0], [-8.647, 6.115, 0.0], [3.546, -3.465, 40.354]], "species": ["N", "N", "N", "N", "N", "N", "N", "N", "N", "N", "N", "W", "W", "W", "W", "W", "W", "W", "W", "W", "W", "W", "N", "N", "N", "N", "N", "N", "N", "N", "N", "N", "N", "Zn", "Zn", "Zn", "Zn", "Te", "Te", "Zn", "Te", "Zn", "Te", "Zn", "Te", "Te", "Te", "Zn", "Te", "Zn", "Zn", "Zn", "Te", "Te", "Te", "Zn", "Zn", "Te", "Te", "Te", "Zn", "Zn", "Zn", "Te", "Te", "Te", "Zn", "Zn", "Zn", "Te", "Te", "Te", "Zn", "Zn", "Zn", "Te", "Te", "Te", "Zn", "Zn", "Zn", "Te", "Te", "Te", "Zn", "Zn", "Zn", "Te", "Te", "Te", "Zn", "Zn", "Zn", "Zn", "Te", "Zn", "Te", "Te", "Zn", "Te", "Zn", "Zn", "Te", "Te", "Zn", "Te", "Te", "Zn", "Zn", "Zn", "Zn", "N", "N", "N", "N", "N", "N", "N", "N", "N", "N", "N", "W", "W", "W", "W", "W", "W", "W", "W", "W", "W", "W", "N", "N", "N", "N", "N", "N", "N", "N", "N", "N", "N", "W", "W", "W", "W", "W", "W", "W", "W", "W", "W", "W", "N", "N", "N", "N", "N", "N", "N", "N", "N", "N", "N", "W", "W", "W", "W", "W", "W", "W", "W", "W", "W", "W"], "cartesian_positions_angstrom": [[-4.485, 8.578, -18.468], [2.196, 4.702, -18.437], [-1.338, 1.359, -18.432], [0.22, 6.916, -18.428], [-7.242, 8.016, -18.425], [-2.522, 6.352, -18.406], [-3.316, 3.585, -18.403], [-5.283, 5.795, -18.405], [-1.731, 9.117, -18.399], [-0.553, 4.135, -18.396], [-3.697, 11.369, -18.383], [1.411, 8.032, -17.024], [-6.048, 9.128, -17.017], [-3.314, 9.665, -16.989], [-4.101, 6.907, -16.96], [0.642, 5.271, -16.95], [-0.152, 2.458, -16.956], [-4.88, 4.11, -16.936], [3.356, 5.806, -16.94], [-2.139, 4.691, -16.932], [-1.336, 7.44, -16.915], [-6.833, 6.352, -16.882], [-4.502, 8.552, -15.819], [2.18, 4.642, -15.785], [-5.259, 5.753, -15.751], [-1.36, 1.348, -15.762], [-7.22, 8.03, -15.749], [-2.556, 6.302, -15.736], [0.271, 6.917, -15.744], [-1.752, 9.093, -15.725], [-0.54, 4.15, -15.726], [-3.76, 11.293, -15.703], [-3.303, 3.545, -15.696], [1.596, 8.038, -14.34], [-3.838, 5.33, -14.236], [2.095, 3.134, -14.148], [-2.193, 8.986, -13.869], [-4.118, 10.759, -13.699], [-0.397, 4.019, -13.627], [-4.283, 5.961, -12.009], [-6.296, 7.732, -11.924], [-0.106, 5.945, -11.864], [1.99, 7.48, -11.857], [0.107, 0.315, -11.788], [-2.113, 7.612, -11.754], [-4.29, 10.794, -9.748], [-4.314, 4.633, -9.723], [-6.413, 9.196, -9.739], [-0.041, 4.458, -9.7], [-2.256, 3.017, -9.716], [-2.139, 9.247, -9.669], [-0.026, 6.083, -7.57], [-6.464, 7.668, -7.576], [-2.158, 7.653, -7.566], [2.135, 7.607, -7.568], [-4.315, 6.13, -7.541], [-8.628, 6.144, -7.536], [-4.324, 4.586, -5.405], [-4.324, 10.701, -5.405], [0.0, 4.586, -5.405], [-2.162, 9.172, -5.405], [-6.486, 9.172, -5.405], [-2.162, 3.057, -5.405], [-2.162, 7.643, -3.243], [-6.486, 7.643, -3.243], [-2.162, 1.529, -3.243], [-4.324, 6.115, -3.243], [-8.647, 6.115, -3.243], [0.0, 6.115, -3.243], [-4.324, 4.586, -1.081], [-4.324, 10.701, -1.081], [0.0, 4.586, -1.081], [-2.162, 9.172, -1.081], [-6.486, 9.172, -1.081], [-2.162, 3.057, -1.081], [-2.162, 7.643, 1.081], [-6.486, 7.643, 1.081], [-2.162, 1.529, 1.081], [-4.324, 6.115, 1.081], [-8.647, 6.115, 1.081], [0.0, 6.115, 1.081], [-4.324, 4.586, 3.243], [-4.324, 10.701, 3.243], [0.0, 4.586, 3.243], [-2.162, 9.172, 3.243], [-6.486, 9.172, 3.243], [-2.162, 3.057, 3.243], [-2.162, 7.643, 5.405], [-6.486, 7.643, 5.405], [-2.162, 1.529, 5.405], [-4.324, 6.115, 5.405], [-8.647, 6.115, 5.405], [0.0, 6.115, 5.405], [-2.144, 9.224, 7.522], [-4.317, 10.666, 7.528], [-2.146, 3.04, 7.55], [-0.01, 4.57, 7.566], [-4.294, 4.606, 7.593], [-6.479, 9.156, 7.597], [2.211, 7.423, 9.534], [-0.149, 6.271, 9.588], [-4.315, 6.217, 9.706], [-2.246, 7.807, 9.769], [-6.543, 7.589, 9.821], [-4.324, 11.908, 9.834], [-3.984, 4.286, 11.507], [-0.08, 4.611, 11.574], [-1.835, 2.663, 11.667], [-4.48, 11.059, 12.015], [-1.589, 8.616, 12.172], [-6.194, 8.307, 12.285], [-4.908, 9.539, 13.561], [-0.849, 5.059, 13.554], [-3.732, 4.552, 13.576], [-1.729, 2.314, 13.606], [-5.674, 6.776, 13.624], [-2.877, 7.337, 13.63], [-2.13, 10.058, 13.632], [-0.177, 7.886, 13.633], [-8.416, 6.174, 13.667], [1.059, 2.837, 13.666], [1.824, 5.628, 13.68], [-2.492, 5.683, 14.752], [-5.286, 5.12, 14.805], [0.265, 6.23, 14.809], [-4.458, 7.875, 14.826], [-3.687, 10.641, 14.825], [2.994, 6.772, 14.843], [-3.298, 2.882, 14.83], [-0.526, 3.423, 14.834], [2.204, 4.006, 14.856], [-7.227, 7.307, 14.876], [-1.719, 8.435, 14.904], [-3.686, 4.57, 16.239], [-0.937, 5.12, 16.249], [-4.863, 9.55, 16.282], [-1.725, 2.342, 16.287], [-5.649, 6.78, 16.293], [-2.902, 7.32, 16.304], [-2.119, 10.122, 16.299], [-8.416, 6.216, 16.328], [1.028, 2.887, 16.32], [-0.142, 7.898, 16.314], [1.815, 5.683, 16.322], [-2.497, 5.682, 17.649], [-3.286, 2.94, 17.695], [0.241, 6.254, 17.679], [-4.463, 7.921, 17.699], [-5.241, 5.141, 17.677], [-1.716, 8.482, 17.715], [2.221, 4.034, 17.709], [-7.22, 7.364, 17.717], [-3.683, 10.701, 17.692], [-0.546, 3.492, 17.687], [2.997, 6.824, 17.712], [-0.939, 5.13, 19.098], [-1.728, 2.354, 19.12], [1.81, 5.685, 19.122], [-2.901, 7.35, 19.12], [-3.688, 4.571, 19.101], [-0.148, 7.91, 19.125], [-4.868, 9.571, 19.112], [-5.653, 6.79, 19.116], [-2.113, 10.132, 19.115], [1.025, 2.901, 19.126], [-8.408, 6.241, 19.133], [-2.511, 5.705, 20.503], [-3.296, 2.915, 20.56], [0.255, 6.271, 20.529], [-4.477, 7.924, 20.542], [-5.254, 5.155, 20.529], [-1.707, 8.484, 20.552], [2.206, 4.034, 20.548], [-7.211, 7.37, 20.557], [-3.686, 10.708, 20.52], [-0.537, 3.464, 20.534], [2.988, 6.818, 20.551]]}, "structure_relaxed_in_r2scan": {"lattice_angstrom": [[4.324, 6.115, 0.0], [-8.647, 6.115, 0.0], [3.552, -3.386, 40.318]], "species": ["N", "N", "N", "N", "N", "N", "N", "N", "N", "N", "N", "W", "W", "W", "W", "W", "W", "W", "W", "W", "W", "W", "N", "N", "N", "N", "N", "N", "N", "N", "N", "N", "N", "Zn", "Zn", "Zn", "Zn", "Te", "Te", "Zn", "Te", "Zn", "Te", "Zn", "Te", "Te", "Te", "Zn", "Te", "Zn", "Zn", "Zn", "Te", "Te", "Te", "Zn", "Zn", "Te", "Te", "Te", "Zn", "Zn", "Zn", "Te", "Te", "Te", "Zn", "Zn", "Zn", "Te", "Te", "Te", "Zn", "Zn", "Zn", "Te", "Te", "Te", "Zn", "Zn", "Zn", "Te", "Te", "Te", "Zn", "Zn", "Zn", "Te", "Te", "Te", "Zn", "Zn", "Zn", "Zn", "Te", "Zn", "Te", "Te", "Zn", "Te", "Zn", "Zn", "Te", "Te", "Zn", "Te", "Te", "Zn", "Zn", "Zn", "Zn", "N", "N", "N", "N", "N", "N", "N", "N", "N", "N", "N", "W", "W", "W", "W", "W", "W", "W", "W", "W", "W", "W", "N", "N", "N", "N", "N", "N", "N", "N", "N", "N", "N", "W", "W", "W", "W", "W", "W", "W", "W", "W", "W", "W", "N", "N", "N", "N", "N", "N", "N", "N", "N", "N", "N", "W", "W", "W", "W", "W", "W", "W", "W", "W", "W", "W"], "cartesian_positions_angstrom": [[-4.495, 8.574, -18.45], [2.194, 4.703, -18.338], [-1.334, 1.352, -18.377], [0.208, 6.912, -18.382], [-7.245, 8.02, -18.41], [-2.548, 6.344, -18.355], [-3.316, 3.578, -18.375], [-5.289, 5.79, -18.372], [-1.728, 9.104, -18.371], [-0.555, 4.143, -18.311], [-3.714, 11.39, -18.287], [1.403, 8.034, -17.014], [-6.055, 9.132, -17.02], [-3.314, 9.666, -16.985], [-4.108, 6.915, -16.957], [0.639, 5.262, -16.912], [-0.159, 2.461, -16.926], [-4.883, 4.113, -16.944], [3.345, 5.808, -16.899], [-2.142, 4.691, -16.931], [-1.347, 7.436, -16.901], [-6.842, 6.359, -16.864], [-4.506, 8.552, -15.827], [2.18, 4.639, -15.751], [-5.263, 5.755, -15.75], [-1.374, 1.359, -15.742], [-7.225, 8.043, -15.742], [-2.569, 6.306, -15.726], [0.252, 6.927, -15.725], [-1.748, 9.1, -15.732], [-0.552, 4.144, -15.692], [-3.75, 11.297, -15.672], [-3.313, 3.548, -15.701], [1.542, 7.975, -14.331], [-3.837, 5.291, -14.281], [2.093, 3.148, -14.138], [-2.118, 9.051, -13.852], [-4.084, 10.753, -13.678], [-0.418, 3.997, -13.61], [-4.289, 5.86, -12.058], [-6.278, 7.734, -11.914], [-0.111, 5.962, -11.875], [1.999, 7.488, -11.841], [0.121, 0.348, -11.788], [-2.123, 7.608, -11.772], [-4.28, 10.794, -9.767], [-4.315, 4.636, -9.705], [-6.406, 9.194, -9.754], [-0.038, 4.456, -9.715], [-2.264, 3.024, -9.706], [-2.13, 9.236, -9.695], [-0.027, 6.077, -7.591], [-6.465, 7.677, -7.573], [-2.154, 7.659, -7.568], [2.139, 7.602, -7.563], [-4.317, 6.143, -7.544], [-8.622, 6.135, -7.558], [-4.324, 4.586, -5.405], [-4.324, 10.701, -5.405], [0.0, 4.586, -5.405], [-2.162, 9.172, -5.405], [-6.486, 9.172, -5.405], [-2.162, 3.057, -5.405], [-2.162, 7.643, -3.243], [-6.486, 7.643, -3.243], [-2.162, 1.529, -3.243], [-4.324, 6.115, -3.243], [-8.647, 6.115, -3.243], [0.0, 6.115, -3.243], [-4.324, 4.586, -1.081], [-4.324, 10.701, -1.081], [0.0, 4.586, -1.081], [-2.162, 9.172, -1.081], [-6.486, 9.172, -1.081], [-2.162, 3.057, -1.081], [-2.162, 7.643, 1.081], [-6.486, 7.643, 1.081], [-2.162, 1.529, 1.081], [-4.324, 6.115, 1.081], [-8.647, 6.115, 1.081], [0.0, 6.115, 1.081], [-4.324, 4.586, 3.243], [-4.324, 10.701, 3.243], [0.0, 4.586, 3.243], [-2.162, 9.172, 3.243], [-6.486, 9.172, 3.243], [-2.162, 3.057, 3.243], [-2.162, 7.643, 5.405], [-6.486, 7.643, 5.405], [-2.162, 1.529, 5.405], [-4.324, 6.115, 5.405], [-8.647, 6.115, 5.405], [0.0, 6.115, 5.405], [-2.156, 9.239, 7.508], [-4.325, 10.677, 7.518], [-2.145, 3.019, 7.578], [-0.022, 4.574, 7.574], [-4.293, 4.596, 7.592], [-6.481, 9.165, 7.613], [2.193, 7.388, 9.529], [-0.209, 6.305, 9.594], [-4.36, 6.215, 9.703], [-2.298, 7.818, 9.744], [-6.581, 7.579, 9.802], [-4.346, 11.806, 9.904], [-4.042, 4.238, 11.476], [-0.107, 4.595, 11.538], [-1.858, 2.662, 11.645], [-4.496, 11.031, 12.1], [-1.703, 8.584, 12.194], [-6.232, 8.303, 12.254], [-4.895, 9.558, 13.588], [-0.826, 5.066, 13.49], [-3.726, 4.55, 13.514], [-1.72, 2.318, 13.588], [-5.658, 6.818, 13.618], [-2.87, 7.386, 13.617], [-2.126, 10.078, 13.647], [-0.187, 7.9, 13.639], [-8.398, 6.196, 13.673], [1.094, 2.84, 13.67], [1.851, 5.64, 13.664], [-2.48, 5.692, 14.683], [-5.269, 5.144, 14.776], [0.281, 6.242, 14.762], [-4.439, 7.907, 14.836], [-3.666, 10.665, 14.849], [3.002, 6.784, 14.83], [-3.289, 2.892, 14.802], [-0.508, 3.425, 14.797], [2.222, 4.021, 14.876], [-7.21, 7.319, 14.875], [-1.716, 8.458, 14.925], [-3.678, 4.586, 16.088], [-0.918, 5.121, 16.106], [-4.847, 9.567, 16.259], [-1.71, 2.356, 16.207], [-5.626, 6.79, 16.248], [-2.879, 7.315, 16.304], [-2.107, 10.148, 16.267], [-8.414, 6.224, 16.308], [1.045, 2.889, 16.312], [-0.132, 7.901, 16.302], [1.813, 5.697, 16.261], [-2.451, 5.539, 17.567], [-3.263, 2.911, 17.69], [0.244, 6.222, 17.642], [-4.444, 7.933, 17.7], [-5.212, 5.146, 17.666], [-1.698, 8.472, 17.717], [2.235, 3.993, 17.725], [-7.187, 7.33, 17.697], [-3.663, 10.691, 17.697], [-0.543, 3.522, 17.641], [2.994, 6.81, 17.701], [-0.931, 5.139, 19.05], [-1.712, 2.372, 19.05], [1.812, 5.671, 19.06], [-2.919, 7.462, 19.245], [-3.67, 4.56, 19.012], [-0.141, 7.892, 19.136], [-4.852, 9.576, 19.1], [-5.62, 6.786, 19.05], [-2.077, 10.162, 19.092], [1.032, 2.897, 19.164], [-8.413, 6.252, 19.119], [-2.506, 5.741, 20.424], [-3.278, 2.9, 20.538], [0.276, 6.274, 20.497], [-4.504, 7.967, 20.562], [-5.267, 5.239, 20.547], [-1.7, 8.561, 20.548], [2.21, 4.076, 20.546], [-7.159, 7.355, 20.514], [-3.652, 10.715, 20.496], [-0.559, 3.518, 20.486], [2.951, 6.885, 20.521]]}}], "notes_on_the_results": {"notes": ["a negative interface energy may mean that the two crystals gain by reacting, or may come from where a free chemical potential was put in its range. The barrier is that of the arrangements found, and another search could give a different one", "the search could add or remove atoms at the chemical potentials given, as if from a reservoir, and the interface energy includes what that gained; had the two crystals been their only source, with pure elements left over, the same cells would give −0.16 J/m², or less if those elements reacted in turn", "the calculated gap is 0.2 to 0.4 eV narrower than the measured one"]}, "run_times": ["structure search with the learned potential PET-MAD, 6 runs (119 to 193 atoms): 705 to 1,253 s each on 16 vCPUs (AMD EPYC).", "r²SCAN relaxation in our DFT code, 3 runs (168 to 177 atoms): 464 to 897 s each on 16 vCPUs (AMD EPYC).", "r²SCAN single point in our DFT code (171 atoms): 310 s on 60 vCPUs (AMD EPYC).", "r²SCAN single point in our DFT code, 2 runs (168 to 177 atoms): 170 to 236 s each on 60 vCPUs (AMD EPYC)."]}